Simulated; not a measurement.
{"formula": "Zr3Rh3Zn2", "space_group": "P6_3/mcm", "property": "optical response and colour of a metal", "method": {"name": "r²SCAN", "program": "dft", "known_error": "In our tests on 21 metals, its reflectance near 633 nm missed the measured one by 4 percentage points in the median, but by 19 to 28 in copper, TiN and AuAl₂, and in an earlier test by 38 in VN."}, "notes": ["The spectrum is that of independent particles, without local fields or spin–orbit coupling. The free electrons' damping isn't calculated, but taken as 0.1 eV. The transitions between bands are smeared by 0.1 eV, and their lifetimes, which would smooth peaks and dips, are left out.", "A reflectance is a flat surface's at normal incidence, and the colour is that of its mirror reflection in daylight. They and ε are means over polarisations. The film is free-standing and has that mean ε, and the sunlight is AM1.5G. The sphere is far smaller than the wavelength, and a value for a range is a mean over photon energy.", "The lowest plasmon is taken as the first energy at which ε₁ rises through zero with an ε₂ under 2, or under 5 if that zero is sharp. The strongest peak of energy loss can lie far higher. Over 8 eV ε₁ often grazes zero, so the plasmon can be many eV wide, and another zero could have counted. Its energy hasn't been tested against measurement."], "values": {"unscreened_plasma_energy_of_free_electrons_eV": 3.91, "least_unscreened_plasma_energy_over_polarisations_eV": 3.19, "polarisation_of_plasmon_and_onset": "along c", "lowest_plasmon_eV": 14.66, "interband_onset_eV": null, "reflectance_percent": {"450 nm": 59, "550 nm": 57, "633 nm": 58, "650 nm": 58}, "permittivity_at_633_nm": {"ε1": -3.1, "ε2": 21}, "interband_ε2": {"0.5 eV": 130, "0.75 eV": 77, "1 eV": 43, "1.25 eV": 31, "1.5 eV": 25, "2 eV": 21, "3 eV": 13, "5 eV": 9.0}, "plasmonic_quality_−ε1/ε2_at_633_nm": 0.15, "colour_CIELAB": {"L*": 80, "a*": 1, "b*": -1, "C*": 2}, "sunlight_absorbed_by_an_opaque_piece_percent": 36, "daylight_through_a_10_nm_film_percent": 22, "width_of_hyperbolic_range_eV": 0.0, "absorption_of_a_small_sphere_in_water_um2_per_um3": {"400 to 700 nm": 15, "700 to 1350 nm": 4.7}, "mean_interband_ε2_from_800_to_2500_nm": 56}, "structure": {"cell": {"a": 7.755, "c": 5.254}, "sites": [["Zr", "6g", 0.2569, 0, 0.25], ["Rh", "6g", 0.6058, 0, 0.25], ["Zn", "4d", "1/3", "2/3", 0]], "relaxed_in": "r²SCAN", "starting_structure": "a calculated one from the Alexandria database"}, "ground_state": {"method": "r²SCAN", "program": "dft", "energy_above_hull_meV_per_atom": 99, "magnetic_order": "none"}, "notes_on_the_results": {"notes": ["The free electrons' plasma energy is 3.91 eV (3.2 across c and 5.0 along c). The plasmon is given for light polarised along c, where the crystal conducts best. That polarisation's ε₁ first rises through zero at 3.56 eV, but with an ε₂ of 9.1 that is too damped to count as a plasmon. The lowest zero that is sharp, or has little loss, is the plasmon at 14.66 eV.", "For light polarised along c, the ε₂ of the transitions between bands is already over 1 at 0.3 eV, the lowest energy that is looked at, so no onset is given. A clear window, in which it stays under 1 just above the plasmon, is looked for only where the plasmon lies under 5 eV.", "At 633 nm, depending on the polarisation, it reflects 55% across c and 64% along c, a contrast of 10 points by the unrounded values.", "The absorption of a small sphere of it in water has no strong, clear peak between 0.5 and 5 eV, but rises to 57 μm² per μm³ by 5 eV. The sphere's plasmon needs ε₁ near −3.5 and a small ε₂.", "From 3.56 eV to 4.04 eV, ε₁ is negative for one polarisation and positive for another, and that is the widest of several such stretches. But to count as hyperbolic it has to be larger in size than ε₂ in both, and no such range is 0.05 eV wide. Within that stretch it comes nearest at 3.84 eV, where ε is −2.7 + 13i across c and 0.53 + 10i along c."]}, "run_times": {"this_property": ["r²SCAN single point with independent-particle optics (16 atoms, 288 k-points, 256 bands, k·p interpolation between the k-points): 4.0 min on 4 vCPUs (Intel Xeon)."]}}